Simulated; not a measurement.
{"formula": "Tm3Au3Sb4", "space_group": "I-43d", "property": "Mössbauer parameters", "of": {"nucleus": "121Sb"}, "method": {"name": "r²SCAN", "program": "our DFT code", "known_error": "In our tests its isomer shifts missed 16 measured ones by 0.5 mm/s on average, and its quadrupole couplings missed 83 measured ones of various elements, three of them Sb's, by 10% in the median."}, "notes": ["The parameters are for atoms at rest. Velocities are for the γ ray of 37.13 keV. The coupling is eQVzz, for the ground level's tabulated quadrupole moment Q of −543 mb (Stone, IAEA, INDC(NDS)-0833, 2021).", "The isomer shift is against InSb, from the density at the nucleus by a straight line that is fitted to the measured shifts of 16 sites. In our tests that line put InSb itself at +0.47 mm/s, and not at zero. How well it ranks similar crystals hasn't been tested. Any hyperfine field from the 4f moments of Tm is left out.", "Spin–orbit coupling is left out, which can move the gradients at and beside Au and Sb. In our tests it moved some heavy elements' by next to nothing, and Bi's in Bi₂Se₃ by over half.", "The remaining notes are on the crystal's structure and ground state.", "Tm is calculated as trivalent, with its 4f electrons held in the core, so their moment and levels are left out. Its PAW file is pslibrary's, regenerated with an added f projector that was set by agreement with VASP.", "Tm's empty 4f level may really lie below the conduction band, and narrow the gap.", "The ground state's values with spin–orbit coupling are our DFT code's without it, plus the changes that VASP finds in r²SCAN, since our DFT code can't add it with our PAW files that hold 4f electrons in the core."], "caution": "The crystal's structure or ground state is in some doubt; see the notes after the results.", "values": {"sites": {"Sb": {"isomer_shift_mm_per_s": 0.47, "quadrupole_coupling_mm_per_s": 9.58, "Vzz_1e21_V_per_m2": -21.8, "asymmetry": 0, "Vzz_axis": "along ⟨111⟩"}}}, "structure": {"cell": {"a": 9.811}, "sites": [["Tm", "12a", 0.375, 0, 0.25], ["Au", "12b", 0.875, 0, 0.25], ["Sb", "16c", 0.0885, 0.0885, 0.0885]], "relaxed_in": "r²SCAN", "starting_structure": "a calculated one from the Materials Project"}, "ground_state": {"method": "r²SCAN", "program": "our DFT code", "energy_above_hull_meV_per_atom": 0, "magnetic_order_without_4f_moments": "none"}, "notes_on_the_results": {"notes": ["By Löwdin's projections, Sb's valence shell holds 1.64 s and 3.78 p electrons, of which the p orbital along the axis of Vzz holds 1.39 electrons, and the two across it 1.20 each on average. These counts move charge from anions to cations, so they compare only between sites with like neighbours, and to about 0.03 electron. In our tests an imbalance of under 0.2 electron followed the gradient poorly. In a few test crystals an s electron was worth about −19 mm/s of shift, and a p electron +1.", "The remaining notes are on the crystal's structure and ground state.", "Without spin–orbit coupling, a narrow gap in r²SCAN of a compound of Sb, Te, Hg or Tl can be too wide as well as too narrow."]}, "run_times": {"this_property": ["Our DFT code, r²SCAN single point with electric field gradients (20 atoms, 5×5×5 k-mesh): 38 s on 4 vCPUs (AMD EPYC).", "Our DFT code, r²SCAN single point (20 atoms, 5×5×5 k-mesh): 49 s on 4 vCPUs (AMD EPYC).", "Together these used 5.8 vCPU-minutes."]}}